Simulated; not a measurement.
{"formula": "TbCu3Fe4O12", "space_group": "Im-3", "property": "magnetic ground state among collinear orders", "method": {"name": "r²SCAN+U (U = 3 eV on Cu and 2.5 eV on Fe)", "program": "our DFT code", "known_error": "On oxides and halides with a U in our tests, it told rightly whether a magnet has a net moment or is an antiferromagnet in 158 of 184, missed measured ordered moments by 0.3 μB on average, and gave an order to 10 of 11 that really have none. Its competing phases and elements may have used one too. Put on one zero, their energies agreed within 0.13 meV per atom in nine of ten, but about one magnetic run in fifty ended in another state."}, "notes": ["The moments are spins alone, and a site's is that within a sphere whose radius is about 0.4 of its atom's shortest bond.", "The measured crystal that matches it was made under high pressure, and may be only metastable at normal pressure.", "Tb is calculated as trivalent, with its 4f electrons held in the core, so their moment and levels are left out. Its PAW file is pslibrary's, regenerated with an added f projector that was set by agreement with VASP.", "Tb's filled 4f level can really lie above the anions' bands, and narrow the gap greatly.", "In our tests on oxides, the gap in r²SCAN with a U missed measured ones by 0.5 eV on average, and was about as often too wide as too narrow."], "caution": "Some of these results are doubtful; see the notes after them.", "values": {"magnetic_order_without_4f_moments": "antiferromagnetic", "kind_of_order_is_decided_in_this_method": true, "net_moment_without_4f_moments_μB_per_formula_unit": 0.0, "site_moments_without_4f_moments_μB": {"Fe": [3.9, -3.9]}, "list_of_orders": [{"order": "the ground state's order (spins opposed in all of the Fe–Fe pairs at 3.69 Å and none at 5.22 Å)", "energy_meV_per_magnetic_atom": -198}, {"order": "spins opposed in 2/3 of the Fe–Fe pairs at 3.69 Å and 2/3 at 5.22 Å", "energy_meV_per_magnetic_atom": -140}, {"order": "spins opposed in half of the Fe–Fe pairs at 3.69 Å and half at 5.22 Å", "energy_meV_per_magnetic_atom": -106}, {"order": "spins opposed in 1/3 of the Fe–Fe pairs at 3.69 Å and half at 5.22 Å", "energy_meV_per_magnetic_atom": -74}, {"order": "parallel spins", "energy_meV_per_magnetic_atom": 0}]}, "structure": {"cell": {"a": 7.369}, "sites": [["Tb", "2a", 0, 0, 0], ["Cu", "6b", 0, 0.5, 0.5], ["Fe", "8c", 0.25, 0.25, 0.25], ["O", "24g", 0, 0.1653, 0.3078]], "relaxed_in": "r²SCAN+U (U = 3 eV on Cu and 2.5 eV on Fe)", "starting_structure": "a measured one from the Crystallography Open Database"}, "ground_state": {"method": "r²SCAN+U", "program": "our DFT code", "energy_above_hull_meV_per_atom": 41}, "notes_on_the_results": {"notes": ["By their coarse meshes of k-points, the list's energies can be several meV off.", "Spins are opposed in all of the Fe–Fe pairs at 3.68 Å and in none at 5.21 Å. The spins form alternating (111) layers, 2.1 Å apart.", "This is the lowest state found from 15 collinear starts. The list's distances and energies, per Fe, are from rougher runs with fewer k-points, on the structure relaxed from parallel spins. With the two compared states relaxed and with the full k-points, this state lies 199 meV per Fe below parallel spins. The list leaves out further states, from −73 up. In the list, the states at −106 and 0 are metals.", "The electrons with a U may settle in several states, and this is the lowest that a search found in this cell."]}}